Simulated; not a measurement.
{"material": "amorphous Nb₀.₉Hf₀.₁O₂.₄₅ on monolayer MoS₂", "family": "amorphous insulators on monolayer channels", "design": {"channel": "MoS2", "host": "Nb", "guest": "Hf", "share": 0.1, "nitrogen": 0}, "what": "one periodic stack of amorphous Nb₀.₉Hf₀.₁O₂.₄₅ and monolayer MoS₂, with two interfaces", "formula": "Hf3Mo12Nb28H8O80S24", "method": "A stack is periodic, with one perfect trigonal prismatic sheet of 12 formula units between the two faces of a film of the insulator. The film was melted and quenched alone by the learned potential PET-MAD, with every mass set to 25 u, and four hydrogens on each face, which extra anions balance (two H₂O in an oxide). Restraints kept it within 21 Å, the anions apart, and each hydrogen on an anion near its face. That potential, with D3's dispersion, laid the sheet on the film and set the stack's height. Then r²SCAN+rVV10 relaxed its atoms for up to about eight steps at Γ, and r²SCAN at one other k-point lined up the sheet and the film's middle by the potentials at their atoms. The insulator's edges are medians over 6 cells of the glass alone, which PET-MAD quenched and r²SCAN relaxed. They are from PBE0 with 1/ε∞ of exact exchange, in one snapshot of PET-MAD's zero-point and 300 K vibrations. The sheet is cut from the 2H crystal, as r²SCAN+rVV10 relaxes that. Its edges are the free sheet's in HSE06, each moved as spin–orbit coupling moves r²SCAN's. The code is our DFT code, but for the crystal, the spin–orbit shifts and the glass's ε∞, which are VASP's.", "check_against_measurements": {"summary": "This method failed its check, against 20 barriers for holes by photoemission on MoS₂ and WS₂ of one or more layers. A change of insulator was 1.31 eV off (root mean square), where 0.5 was allowed and predicting no change gives 1.28. The values were 1.0 eV off, and the worst, one each of TiO₂ and ZnO, 2.5 eV. Three changes of channel on silica were 0.95 eV off, against 0.57. Six conduction edges by internal photoemission were from 0.4 eV too low to 1.4 eV too high. These figures are from before hydrogen was tethered to the anions in the melt. The channel's gap, which the barrier for electrons subtracts, is unchecked, as are the density, the permittivity and the bonds.", "properties": {}}, "caveats": ["The barriers rest on the dipoles of the film's faces, which the potential and the assumed amount of hydrogen set, and the standard errors leave that out. The potential feels no long-range field, and nothing keeps a film unpolarised. So a stack's barriers are for the film's middle, between faces whose own can differ by 2 eV. An insulator that is grown on a sheet may meet it quite differently, and its screening of the sheet's gap isn't included.", "A stack has a gap if r²SCAN gives it over 0.3 eV at its one k-point. The others are averaged in, and the mean is unsound if they are the majority.", "By our own rule, a cell is partly crystallised if its cations' strongest Bragg peak is over half a perfect crystal's. Glassy ones have 0.15 to 0.4 of it, and some lie between.", "The hybrid's gaps of these glasses can miss those of real films by about 2 eV either way. Silica's is 9.9 eV against a measured 8.9 (Afanas'ev and Stesmans, 2000).", "The quick quench leaves defects in some films, such as molecules of water, or silicon with under four anions."], "this_stack": {"electron_barrier_ev": 0.59, "hole_barrier_ev": 2.676, "r2scan_gap_at_one_k_point_ev": 1.911}, "mean_of_all_stacks": {"electron_barrier_ev": 0.423, "hole_barrier_ev": 2.842, "percent_with_a_gap": 100.0}, "partly_crystallised": false, "strongest_bragg_peak_of_the_cations": 0.364, "closest_pair_across_without_hydrogen": {"atoms": "S–O", "angstrom": 2.99}, "hydrogens_on_no_anion": 0, "oxygens_with_two_or_more_hydrogens": 0, "quench_ps": 14.4, "structure_from_learned_potential": {"lattice_angstrom": [[11.0, 0.0, 0.0], [-5.5, 9.526, 0.0], [0.0, 0.0, 24.208]], "sites_fractional": [["Mo", 0.1313, 0.6785, 0.0528], ["S", 0.7979, 0.3438, 0.9882], ["S", 0.7979, 0.3442, 0.1166], ["Mo", 0.3004, 0.0111, 0.0536], ["S", 0.9648, 0.678, 0.9886], ["S", 0.9635, 0.6768, 0.1169], ["Mo", 0.1326, 0.1788, 0.0539], ["S", 0.7986, 0.8441, 0.9894], ["S", 0.7984, 0.8443, 0.118], ["Mo", 0.2982, 0.5101, 0.0532], ["S", 0.966, 0.1765, 0.989], ["S", 0.9656, 0.1792, 0.1177], ["Mo", 0.4653, 0.8445, 0.0532], ["S", 0.1323, 0.5121, 0.9888], ["S", 0.1287, 0.5107, 0.1157], ["Mo", 0.4649, 0.3436, 0.0533], ["S", 0.1332, 0.0126, 0.9908], ["S", 0.1326, 0.011, 0.1177], ["Mo", 0.6316, 0.6767, 0.0536], ["S", 0.2983, 0.3437, 0.9892], ["S", 0.2993, 0.3448, 0.1179], ["Mo", 0.7988, 0.0112, 0.0535], ["S", 0.4655, 0.6774, 0.9892], ["S", 0.4644, 0.6777, 0.1174], ["Mo", 0.6315, 0.1774, 0.0527], ["S", 0.2996, 0.8449, 0.9889], ["S", 0.2986, 0.8436, 0.1176], ["Mo", 0.7977, 0.5102, 0.0526], ["S", 0.4654, 0.1777, 0.9887], ["S", 0.4662, 0.1781, 0.1176], ["Mo", 0.9649, 0.8438, 0.0535], ["S", 0.6311, 0.5105, 0.9889], ["S", 0.6321, 0.51, 0.1175], ["Mo", 0.9639, 0.3433, 0.0522], ["S", 0.6323, 0.0106, 0.989], ["S", 0.6312, 0.0117, 0.1172], ["O", 0.4229, 0.9008, 0.6464], ["O", 0.0936, 0.3919, 0.8753], ["Nb", 0.035, 0.7252, 0.7074], ["O", 0.0078, 0.3165, 0.3056], ["Nb", 0.0793, 0.5, 0.2616], ["Nb", 0.8297, 0.11, 0.4786], ["Nb", 0.2461, 0.5306, 0.6024], ["O", 0.4449, 0.5783, 0.3467], ["O", 0.6742, 0.1727, 0.3192], ["O", 0.0186, 0.0947, 0.7852], ["O", 0.202, 0.5932, 0.3176], ["O", 0.4801, 0.8999, 0.4945], ["Hf", 0.4198, 0.3118, 0.6334], ["O", 0.5962, 0.3082, 0.5343], ["O", 0.5156, 0.2604, 0.2636], ["Nb", 0.725, 0.6732, 0.6422], ["O", 0.841, 0.6274, 0.681], ["O", 0.4113, 0.0924, 0.4465], ["O", 0.5988, 0.4886, 0.4692], ["O", 0.7823, 0.4534, 0.3617], ["O", 0.4213, 0.3465, 0.72], ["Nb", 0.0218, 0.6574, 0.5155], ["O", 0.9895, 0.1854, 0.6724], ["O", 0.2179, 0.6917, 0.5662], ["O", 0.7899, 0.258, 0.6771], ["O", 0.8569, 0.3979, 0.2521], ["O", 0.0289, 0.6471, 0.3639], ["O", 0.1239, 0.837, 0.6489], ["Nb", 0.0549, 0.2657, 0.3725], ["Nb", 0.5062, 0.4978, 0.4037], ["O", 0.2549, 0.0235, 0.3492], ["Nb", 0.3473, 0.2288, 0.2983], ["O", 0.7112, 0.9938, 0.2459], ["O", 0.1736, 0.4011, 0.7339], ["O", 0.292, 0.0694, 0.783], ["O", 0.6085, 0.4784, 0.6076], ["Nb", 0.0519, 0.9735, 0.3159], ["O", 0.0814, 0.549, 0.4702], ["O", 0.3309, 0.3696, 0.2722], ["Nb", 0.9765, 0.3559, 0.7088], ["O", 0.0589, 0.0726, 0.5752], ["O", 0.5827, 0.0677, 0.5785], ["O", 0.3169, 0.6456, 0.6779], ["Nb", 0.5277, 0.1325, 0.5104], ["O", 0.9448, 0.7902, 0.2872], ["Nb", 0.2123, 0.2597, 0.5027], ["O", 0.8702, 0.6307, 0.472], ["O", 0.4741, 0.3427, 0.3622], ["Nb", 0.1034, 0.9971, 0.8057], ["O", 0.0435, 0.8952, 0.8723], ["O", 0.4569, 0.709, 0.5802], ["O", 0.3214, 0.2331, 0.5583], ["Nb", 0.4031, 0.5919, 0.2702], ["O", 0.4319, 0.775, 0.2578], ["O", 0.3497, 0.4581, 0.8097], ["O", 0.5545, 0.6167, 0.2364], ["O", 0.7434, 0.6983, 0.5598], ["Nb", 0.6173, 0.0972, 0.6588], ["O", 0.0729, 0.654, 0.2299], ["O", 0.1984, 0.188, 0.8562], ["Nb", 0.8584, 0.6609, 0.3521], ["O", 0.9388, 0.2896, 0.7791], ["O", 0.0066, 0.5402, 0.7191], ["O", 0.7254, 0.552, 0.2844], ["O", 0.9159, 0.0292, 0.3135], ["O", 0.5861, 0.2858, 0.7952], ["Hf", 0.3874, 0.528, 0.7252], ["O", 0.5856, 0.6481, 0.6889], ["O", 0.45, 0.7218, 0.7673], ["Nb", 0.3862, 0.8141, 0.7234], ["Nb", 0.7148, 0.5286, 0.5307], ["O", 0.5155, 0.0295, 0.7319], ["Nb", 0.4085, 0.8407, 0.5708], ["O", 0.8667, 0.8721, 0.6472], ["O", 0.3311, 0.3582, 0.4484], ["Nb", 0.8979, 0.0485, 0.6235], ["O", 0.8498, 0.1124, 0.5548], ["O", 0.0052, 0.8332, 0.7603], ["O", 0.6991, 0.1711, 0.4732], ["O", 0.3373, 0.0003, 0.5518], ["Nb", 0.2166, 0.9768, 0.4255], ["O", 0.1591, 0.0657, 0.4738], ["O", 0.0322, 0.2127, 0.4629], ["Nb", 0.4629, 0.1998, 0.7456], ["Nb", 0.1824, 0.9999, 0.5898], ["O", 0.5372, 0.2262, 0.666], ["Hf", 0.1253, 0.3055, 0.8104], ["O", 0.2146, 0.414, 0.5402], ["O", 0.0028, 0.8675, 0.3859], ["O", 0.3366, 0.4404, 0.6406], ["O", 0.8543, 0.1528, 0.3911], ["O", 0.6197, 0.8986, 0.3612], ["O", 0.3554, 0.7716, 0.3977], ["O", 0.1603, 0.4446, 0.3978], ["O", 0.2204, 0.4979, 0.2223], ["O", 0.2653, 0.1064, 0.6532], ["O", 0.7287, 0.9238, 0.4626], ["O", 0.7103, 0.9926, 0.6529], ["Nb", 0.5274, 0.8175, 0.4336], ["O", 0.7027, 0.653, 0.3837], ["Nb", 0.7064, 0.357, 0.2956], ["O", 0.1682, 0.1902, 0.3557], ["O", 0.8798, 0.5253, 0.5621], ["O", 0.17, 0.799, 0.4507], ["Nb", 0.7459, 0.0513, 0.3223], ["Nb", 0.1654, 0.6281, 0.401], ["O", 0.2205, 0.7861, 0.7498], ["O", 0.1857, 0.0784, 0.2593], ["O", 0.0739, 0.4411, 0.6307], ["O", 0.4831, 0.6456, 0.4533], ["O", 0.0591, 0.8252, 0.5497], ["H", 0.7648, 0.9624, 0.225], ["H", 0.6718, 0.5867, 0.2621], ["H", 0.02, 0.6994, 0.2404], ["H", 0.5163, 0.8496, 0.241], ["H", 0.2932, 0.2315, 0.8697], ["H", 0.3784, 0.5342, 0.8355], ["H", 0.0631, 0.9402, 0.9082], ["H", 0.0177, 0.4114, 0.8751]]}, "structure_after_r2scan": {"lattice_angstrom": [[11.0, 0.0, 0.0], [-5.5, 9.526, 0.0], [0.0, 0.0, 24.208]], "sites_fractional": [["Mo", 0.0775, 0.6738, 0.0577], ["S", 0.744, 0.3398, 0.9923], ["S", 0.7433, 0.3393, 0.1215], ["Mo", 0.2449, 0.0063, 0.0575], ["S", 0.9114, 0.6737, 0.9929], ["S", 0.9104, 0.6726, 0.1223], ["Mo", 0.0781, 0.1742, 0.0575], ["S", 0.7448, 0.8399, 0.993], ["S", 0.7442, 0.8397, 0.1221], ["Mo", 0.2446, 0.5061, 0.0572], ["S", 0.9112, 0.173, 0.9926], ["S", 0.9113, 0.1739, 0.122], ["Mo", 0.4112, 0.8398, 0.0571], ["S", 0.0775, 0.5074, 0.9931], ["S", 0.0759, 0.5051, 0.121], ["Mo", 0.411, 0.3395, 0.0571], ["S", 0.0775, 0.007, 0.9941], ["S", 0.078, 0.0069, 0.1221], ["Mo", 0.5778, 0.6729, 0.0573], ["S", 0.2446, 0.34, 0.9926], ["S", 0.2452, 0.3398, 0.1218], ["Mo", 0.7447, 0.0068, 0.0574], ["S", 0.4112, 0.6728, 0.9926], ["S", 0.4117, 0.6733, 0.1213], ["Mo", 0.5775, 0.173, 0.0569], ["S", 0.2442, 0.8396, 0.9929], ["S", 0.2452, 0.8401, 0.1221], ["Mo", 0.7445, 0.5064, 0.0571], ["S", 0.4105, 0.1725, 0.9925], ["S", 0.4114, 0.1732, 0.1218], ["Mo", 0.9108, 0.8394, 0.0578], ["S", 0.5778, 0.5064, 0.9925], ["S", 0.5778, 0.5056, 0.1216], ["Mo", 0.9099, 0.3392, 0.0569], ["S", 0.5782, 0.0063, 0.9926], ["S", 0.5775, 0.0068, 0.1217], ["O", 0.4412, 0.9, 0.645], ["O", 0.1274, 0.4041, 0.8749], ["Nb", 0.0514, 0.7266, 0.708], ["O", 0.0284, 0.3238, 0.3018], ["Nb", 0.0939, 0.5062, 0.2589], ["Nb", 0.8443, 0.1119, 0.4763], ["Nb", 0.2588, 0.5287, 0.6007], ["O", 0.4553, 0.5778, 0.3481], ["O", 0.6875, 0.1708, 0.315], ["O", 0.0385, 0.0969, 0.7876], ["O", 0.2147, 0.5939, 0.317], ["O", 0.4954, 0.9002, 0.4932], ["Hf", 0.4399, 0.3146, 0.6291], ["O", 0.613, 0.3097, 0.5355], ["O", 0.5307, 0.2649, 0.2619], ["Nb", 0.7435, 0.6763, 0.6407], ["O", 0.8579, 0.6311, 0.681], ["O", 0.4266, 0.091, 0.4459], ["O", 0.6138, 0.4851, 0.4676], ["O", 0.7966, 0.4523, 0.3579], ["O", 0.4426, 0.3498, 0.7154], ["Nb", 0.0391, 0.6575, 0.5154], ["O", 0.0046, 0.1841, 0.6725], ["O", 0.2325, 0.6898, 0.5652], ["O", 0.8062, 0.2543, 0.6792], ["O", 0.8733, 0.3989, 0.2483], ["O", 0.0399, 0.6468, 0.3626], ["O", 0.1395, 0.838, 0.6489], ["Nb", 0.0648, 0.2631, 0.3681], ["Nb", 0.5177, 0.4952, 0.4032], ["O", 0.2678, 0.0217, 0.3471], ["Nb", 0.3614, 0.2323, 0.2959], ["O", 0.7224, 0.983, 0.2455], ["O", 0.1925, 0.3987, 0.733], ["O", 0.3089, 0.0718, 0.7788], ["O", 0.6279, 0.4832, 0.6067], ["Nb", 0.0673, 0.9773, 0.315], ["O", 0.0958, 0.5487, 0.4692], ["O", 0.3454, 0.3744, 0.2714], ["Nb", 0.9947, 0.3559, 0.7097], ["O", 0.0802, 0.0782, 0.5738], ["O", 0.5984, 0.0655, 0.5761], ["O", 0.3315, 0.645, 0.676], ["Nb", 0.5444, 0.1345, 0.51], ["O", 0.9501, 0.7982, 0.2852], ["Nb", 0.223, 0.2561, 0.501], ["O", 0.8866, 0.6319, 0.472], ["O", 0.4855, 0.3412, 0.361], ["Nb", 0.1257, 0.0008, 0.8068], ["O", 0.0847, 0.9046, 0.8746], ["O", 0.4718, 0.7077, 0.5783], ["O", 0.3384, 0.2321, 0.5551], ["Nb", 0.4159, 0.598, 0.271], ["O", 0.4428, 0.7817, 0.2618], ["O", 0.3739, 0.4582, 0.8065], ["O", 0.5717, 0.6298, 0.2394], ["O", 0.7614, 0.7005, 0.5578], ["Nb", 0.6344, 0.0972, 0.6575], ["O", 0.0835, 0.6628, 0.233], ["O", 0.2232, 0.1935, 0.856], ["Nb", 0.8719, 0.6633, 0.3488], ["O", 0.9607, 0.2927, 0.7802], ["O", 0.0234, 0.5408, 0.7186], ["O", 0.745, 0.5543, 0.28], ["O", 0.9363, 0.0433, 0.3151], ["O", 0.6045, 0.2886, 0.7902], ["Hf", 0.4051, 0.5276, 0.7225], ["O", 0.6026, 0.6535, 0.6859], ["O", 0.4665, 0.7205, 0.7654], ["Nb", 0.4026, 0.8126, 0.722], ["Nb", 0.733, 0.531, 0.5287], ["O", 0.5328, 0.0307, 0.7295], ["Nb", 0.4252, 0.8405, 0.5693], ["O", 0.8864, 0.8753, 0.6439], ["O", 0.3433, 0.3592, 0.4474], ["Nb", 0.9166, 0.0521, 0.6212], ["O", 0.8688, 0.1158, 0.5526], ["O", 0.0248, 0.8357, 0.7612], ["O", 0.7136, 0.1745, 0.4717], ["O", 0.3528, 0.9993, 0.5515], ["Nb", 0.2342, 0.9771, 0.4237], ["O", 0.1734, 0.0637, 0.4715], ["O", 0.0449, 0.2078, 0.4602], ["Nb", 0.4801, 0.2006, 0.7414], ["Nb", 0.1993, 0.9999, 0.5896], ["O", 0.557, 0.227, 0.6613], ["Hf", 0.1486, 0.31, 0.811], ["O", 0.2237, 0.4088, 0.5393], ["O", 0.0163, 0.8683, 0.3838], ["O", 0.3535, 0.4408, 0.6376], ["O", 0.8651, 0.157, 0.3891], ["O", 0.6343, 0.8971, 0.3609], ["O", 0.3681, 0.7693, 0.3975], ["O", 0.1666, 0.4409, 0.396], ["O", 0.2384, 0.5092, 0.2206], ["O", 0.2873, 0.1087, 0.6522], ["O", 0.7435, 0.9255, 0.4611], ["O", 0.7271, 0.9928, 0.6488], ["Nb", 0.5412, 0.8155, 0.4325], ["O", 0.7163, 0.6495, 0.3816], ["Nb", 0.7228, 0.3575, 0.292], ["O", 0.1849, 0.1922, 0.3546], ["O", 0.8961, 0.5253, 0.5618], ["O", 0.1829, 0.7983, 0.449], ["Nb", 0.7571, 0.0486, 0.3202], ["Nb", 0.1771, 0.6266, 0.3991], ["O", 0.238, 0.7858, 0.7489], ["O", 0.1998, 0.0799, 0.2579], ["O", 0.0889, 0.4388, 0.6307], ["O", 0.5007, 0.6458, 0.4539], ["O", 0.0763, 0.8255, 0.549], ["H", 0.766, 0.9482, 0.2204], ["H", 0.6892, 0.5903, 0.2604], ["H", 0.0176, 0.6966, 0.2339], ["H", 0.5292, 0.8535, 0.2448], ["H", 0.3176, 0.2361, 0.8699], ["H", 0.4117, 0.5309, 0.8341], ["H", 0.076, 0.9435, 0.9096], ["H", 0.0617, 0.435, 0.8828]]}, "definitions": "The barrier for holes is the channel's valence edge less the insulator's, and that for electrons is the insulator's conduction edge less the channel's. By our own rule, the glass's valence edge passes over one filled level for every 20 anions, which in oxides usually puts it 0.2 to 0.7 eV under the highest, and with nitrogen can put it further. Its conduction edge passes over up to as many empty levels that are spread over fewer than ten atoms.", "run_times": ["r²SCAN and HSE06 on the channel in our DFT code, 2 runs (3 to 12 atoms): 8 to 30 s each on 16 vCPUs (AMD EPYC, Intel Xeon).", "melt, quench and vibrations of the glass with PET-MAD, 6 runs (100 atoms): 1,700 to 2,120 s each on 4 vCPUs (AMD EPYC).", "r²SCAN relaxation of the glass in our DFT code, 6 runs (100 atoms): 446 to 1,122 s each on 16 vCPUs (AMD EPYC, Intel Xeon).", "levels of the glass in our DFT code, once with HSE06 and twice with dielectric-dependent PBE0, 6 runs (100 atoms): 338 to 763 s each on 16 vCPUs (AMD EPYC, Intel Xeon).", "melt and quench of the film with PET-MAD, 16 runs (119 atoms): 1,902 to 2,332 s each on 4 vCPUs (AMD EPYC).", "relaxation of the sheet on the film with PET-MAD and D3, 16 runs (155 atoms): 272 to 881 s each on 4 vCPUs (AMD EPYC, Intel Xeon).", "r²SCAN+rVV10 relaxation of the stack in our DFT code, 16 runs (155 atoms): 71 to 237 s each on 16 vCPUs (AMD EPYC, Intel Xeon)."]}